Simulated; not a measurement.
{"formula": "Cs3RbBr4", "space_group": "Cmmm", "property": "relaxed structure and formation energy", "method": {"name": "r²SCAN+rVV10", "program": "dft"}, "notes": ["A learned potential took the relaxation's first steps, and DFT finished it. No distortion of lower symmetry was looked for, except any that an order of spins or orbitals brings, so the crystal may be unstable against one.", "The hull is built from a list of measured and predicted phases of these elements, in the same method. Most of those were relaxed by a learned potential and then loosely by DFT, which in a few left the potential's cell as it was.", "A label such as Cs1 counts that element's sites, in the structure's order.", "The formation energy is relative to bcc Cs, bcc Rb and solid Br₂.", "Our list of phases has no other structure of this formula, so none was compared.", "The gap of a halide in r²SCAN+rVV10 is typically 25 to 35% too narrow, by our tests."], "values": {"formation_energy_eV_per_atom": -2.004, "energy_above_hull_meV_per_atom": 37, "cohesive_energy_eV_per_atom": 3.14, "band_gap_eV": 4.82, "gap_is_direct": true, "least_direct_gap_eV": 4.82, "density_g_per_cm3": 3.68, "volume_Å3_per_atom": 45.37, "magnetic_order": "none", "dimensions_of_bonding": 3, "is_polar": false, "nearest_neighbours_Å": {"Rb–Br": 3.49, "Cs–Br": 3.57}, "neighbours": {"Cs1": "6 Br at 3.64 Å [CsBr₆ octahedron]", "Cs2": "6 Br at 3.57 Å [CsBr₆ octahedron]", "Rb": "6 Br at 3.49 Å [RbBr₆ octahedron]", "Br1": "2 Rb at 3.49 Å and 4 Cs (2 at 3.57 and 2 at 3.64 Å)", "Br2": "1 Rb at 3.49 Å and 5 Cs (4 at 3.57 and 1 at 3.64 Å)"}, "lowest_mixture_of_other_formulas": [{"formula": "CsBr", "space_group": "Pm-3m", "share_of_atoms": 0.75, "formation_energy_eV_per_atom": -2.06, "structure_is_from": "the Materials Project"}, {"formula": "RbBr", "space_group": "Pm-3m", "share_of_atoms": 0.25, "formation_energy_eV_per_atom": -1.985, "structure_is_from": "the Materials Project"}], "energy_above_that_mixture_meV_per_atom": 37}, "structure": {"cell": {"a": 10.101, "b": 14.266, "c": 5.037}, "sites": [["Cs", "2a", 0, 0, 0], ["Cs", "4f", 0.25, 0.25, 0.5], ["Rb", "2b", 0.5, 0, 0], ["Br", "4h", 0.2604, 0, 0.5], ["Br", "4i", 0, 0.2555, 0]], "relaxed_in": "r²SCAN+rVV10", "before_relaxation": {"source": "a calculated one from the Alexandria database", "space_group": "Cmmm", "cell": {"a": 10.304, "b": 14.556, "c": 5.151}, "sites": [["Cs", "2a", 0, 0, 0], ["Cs", "4f", 0.25, 0.25, 0.5], ["Rb", "2b", 0.5, 0, 0], ["Br", "4h", 0.259, 0, 0.5], ["Br", "4i", 0, 0.255, 0]]}}, "notes_on_the_results": {"notes": ["The RbBr in the mixture lies 3 meV per atom below its usual form, which is in space group Fm-3m (COD 9009737).", "The relaxed crystal is itself among the listed phases, one from Alexandria.", "No moments survive from a start with parallel spins.", "The band gap is direct, at Γ."], "on_the_method": {"known_error": "On compounds with a large volume per atom in our tests, it missed measured formation enthalpies by 0.06 eV per atom and volumes by 1.7% on average. Its competing phases and elements may have used any of our builds. Put on one zero, their energies agreed within 0.13 meV per atom in nine of ten, but about one magnetic run in fifty ended in another state."}}, "run_times": {"relaxation_and_ground_state": ["The learned potential PET-MAD, first guess at the structure, which DFT may not use (8 atoms): 12 s on 4 vCPUs (Intel Xeon).", "r²SCAN+rVV10 single point (8 atoms, 32 k-points, spin-polarised): 10 s on 4 vCPUs (Intel Xeon).", "r²SCAN+rVV10 relaxation (8 atoms, 32 k-points, 5 steps): 11 s on 4 vCPUs (Intel Xeon).", "r²SCAN+rVV10 relaxation (8 atoms, 120 k-points, 2 steps): 4 s on 16 vCPUs (AMD EPYC).", "r²SCAN+rVV10 single point with band energies, 2 runs (8 atoms, 32 k-points): 8 s (bands at 8 k-points) and 15 s (bands at 33 k-points) on 4 vCPUs (AMD EPYC).", "Together these used 4.8 vCPU-minutes."]}}